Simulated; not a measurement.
{"formula": "NaAg2CuCl6", "space_group": "P1", "property": "refractive index and optical absorption", "method": {"name": "r²SCAN by independent particles, moved to HSE06's gap, without excitons, local fields, phonons or spin–orbit coupling", "program": "dft", "known_error": "We have no test on magnets, and in our tests on 54 other crystals with direct gaps over 1.2 eV, it missed the refractive index measured below the gap by 3% on average."}, "notes": ["HSE06 can hold up moments and open a false gap in a compound of more than divalent copper that is really a metal.", "The onsets share the error of HSE06's gap. In our tests on 44 magnetic insulators of 3d metals, HSE06 missed the measured gap, mostly an edge of absorption, by 0.7 eV on average, and was usually too wide.", "The remaining notes are on the crystal's structure and ground state.", "r²SCAN binds monovalent Cu in halides too weakly against divalent Cu and the metal, by 0.3 to 0.5 eV for each Cu atom in our tests against measurement. So it makes the real CuCl, CuBr and CuI unstable, and halides with less Cu too stable.", "r²SCAN can choose the wrong magnetic order, or give one to a crystal that really has none."], "caution": "Some of these results are doubtful; see the notes after them.", "structure": {"cell": {"a": 6.44, "b": 6.511, "c": 6.948, "alpha": 62.44, "beta": 88.44, "gamma": 65.8}, "sites": [["Na", "1a", 0, 0, 0], ["Ag", "1a", 0.298, 0.3988, 0.8911], ["Ag", "1a", 0.8034, 0.3866, 0.4251], ["Cu", "1a", 0.4797, 0.0217, 0.463], ["Cl", "1a", 0.0697, 0.5056, 0.186], ["Cl", "1a", 0.2654, 0.8657, 0.7001], ["Cl", "1a", 0.4079, 0.8944, 0.2262], ["Cl", "1a", 0.5764, 0.1694, 0.6794], ["Cl", "1a", 0.6844, 0.2114, 0.2159], ["Cl", "1a", 0.8993, 0.509, 0.6844]], "relaxed_in": "r²SCAN", "starting_structure": "a calculated one from the Alexandria database"}, "values": {"refractive_index_at_long_wavelengths": 2.72, "electronic_permittivity": 7.38, "refractive_index_at_589_nm": 1.37, "refractive_index_at_589_nm_by_polarisation": {"at 28° from c": 1.03, "at 24° from a": 1.35, "at 32° from b": 1.87}, "birefringence_at_long_wavelengths": 1.105, "birefringence_at_589_nm": 0.841, "abbe_number": null, "onset_of_direct_absorption_at_1_per_μm_eV": 1.11, "onset_above_band_gap_eV": 0.15, "onset_of_direct_absorption_at_10_per_μm_eV": 1.14, "direct_absorption_at_589_nm_per_μm": 17, "efficiency_of_an_ideal_solar_cell_0.5_μm_thick_by_direct_absorption_percent": 27.1}, "ground_state": {"method": "r²SCAN", "program": "dft", "energy_above_hull_meV_per_atom": 36, "magnetic_order": "antiferromagnetic"}, "notes_on_the_results": {"notes": ["Every transition is moved up by 0.79 eV, which makes the least direct gap 1.11 eV, as in HSE06. The band gap in HSE06 is 0.96 eV, and without phonons nothing is absorbed between the two.", "The transition across r²SCAN's least direct gap is weak: its Kane energy 2|p|²/m is 0.04 eV, as a mean over polarisations. No transition at that point up to 3.0 eV higher has a mean Kane energy of 1 eV. But absorption is strong just above that gap, so the transition across the least direct gap doesn't describe the edge.", "Up to 8 eV, the mean ε₂, smoothed by 0.1 eV, has peaks of 11 at 1.2 eV and 3.0 at 2.7 eV.", "Light of 589 nm lies above the direct gap, so the index there is the real part of a complex one, which we haven't tested and which can change fast with the wavelength. The mean index rises by 0.2933 from 656 to 486 nm, for an Abbe number of 1.2, which doesn't count, since the crystal absorbs at or near those wavelengths.", "Sunlight (AM1.5G) offers 50.4 mA/cm² above the band gap of 0.96 eV, of which a film 500 nm thick on a mirror, with no reflection at its front, absorbs 44.1 by direct transitions. With only the radiative loss of a perfect absorber with that gap, a film's efficiency would be 27.1%. That is as uncertain as the absorption near the edge.", "The shift exceeds the gap that it corrects, so the strength of the absorption near the edge is uncertain. Where that absorption is strong, the index is uncertain too, even at long wavelengths. In a magnet one shift for all transitions is crude, and those within an ion's own shell, which colour many such crystals, are missing.", "The remaining notes are on the crystal's structure and ground state.", "Without a U, the gap in r²SCAN of a compound with moments on an open d shell can be several times too narrow."]}, "run_times": {"this_property": ["HSE06 single point with band energies, 2 runs (20 atoms, 18 k-points, bands at 10 k-points, spin-polarised): 91 s to 4.1 min each on 16 vCPUs.", "PBEsol+U single point, 2 runs (20 atoms, 8 k-points, spin-polarised): 10 to 23 s each on 4 vCPUs (Intel Xeon).", "PBEsol+U search for the lowest filling of the orbitals (20 atoms, 8 k-points, spin-polarised, light settings): 51 s on 4 vCPUs (Intel Xeon).", "r²SCAN single point with independent-particle optics (20 atoms, 224 k-points, 194 bands, k·p interpolation between the k-points, spin-polarised): 6.3 min on 16 vCPUs (Intel Xeon).", "r²SCAN single point with independent-particle optics (20 atoms, 224 k-points, 1 k-point for the optics, 25 empty bands, spin-polarised): 3.8 min on 16 vCPUs (Intel Xeon).", "Together these used 4.3 vCPU-hours."]}}